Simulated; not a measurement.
{"formula": "Sr4LaMn5O13", "space_group": "P2/m", "property": "relaxed structure and formation energy", "method": {"name": "r²SCAN+U (U = 1.7 eV on Mn)", "program": "dft", "known_error": "On oxides and halides with a U in our tests, it missed measured formation enthalpies by 0.03 eV per atom and volumes by 1% on average. Its competing phases and elements may have used any of our builds. Put on one zero, their energies agreed within 0.13 meV per atom in nine of ten, but about one magnetic run in fifty ended in another state."}, "notes": ["A learned potential took the relaxation's first steps, and DFT finished it. No distortion of lower symmetry was looked for, except any that an order of spins or orbitals brings, so the crystal may be unstable against one.", "The hull is built from a list of measured and predicted phases of these elements, in the same method. Most of those were relaxed by a learned potential and then loosely by DFT, which in a few left the potential's cell as it was.", "The energies of the metals with a U, and of O₂, F₂ and Cl₂, each have a shift that is fitted to measured formation enthalpies.", "The states at the Fermi level are averaged over about 0.1 eV.", "A label such as Sr1 counts that element's sites, in the structure's order.", "The formation energy is relative to fcc Sr (ferromagnetic in r²SCAN, unlike the real metal; the moments lower that metal by about 8 meV per Sr atom), double hcp La, Mn's fitted energy and O₂'s fitted energy.", "r²SCAN+U can choose the wrong magnetic order, or give one to a crystal that really has none."], "caution": "Some of these results are doubtful; see the notes after them.", "values": {"formation_energy_eV_per_atom": -2.656, "energy_above_hull_meV_per_atom": 41, "band_gap_eV": 0.0, "states_at_fermi_level_per_eV_per_atom": 0.06, "unenhanced_sommerfeld_coefficient_mJ_per_K2_per_mol_of_atoms": 0.14, "density_g_per_cm3": 5.59, "volume_Å3_per_atom": 12.55, "magnetic_order": "ferrimagnetic", "kind_of_order_is_decided_in_this_method": false, "net_moment_μB_per_formula_unit": 12.0, "dimensions_of_bonding": 3, "is_polar": false, "nearest_neighbours_Å": {"Mn–O": 1.86, "Sr–O": 2.61, "La–O": 2.64}, "neighbours": {"Sr1": "9 O at 2.61 to 2.72 Å", "Sr2": "11 O at 2.65 to 2.94 Å", "La": "12 O at 2.64 to 2.98 Å [LaO₁₂ cuboctahedron]", "Mn1": "4 O (2 at 1.86 and 2 at 1.90 Å) [MnO₄ square]", "Mn2": "5 O at 1.91 to 2.02 Å [MnO₅ square pyramid]", "Mn3": "6 O at 1.91 to 2.07 Å [MnO₆ octahedron]", "O1, O6 and O7": "2 Mn at 1.86 to 1.96 Å (174 to 180° apart) and 4 Sr at 2.65 to 2.86 Å", "O2 and O3": "2 Mn at 1.92 to 1.93 Å (164 to 174° apart), 3 Sr at 2.61 to 2.94 Å and 1 La at 2.68 to 2.98 Å", "O4 and O5": "2 Mn at 1.91 to 2.07 Å (170 to 176° apart), 2 Sr at 2.62 to 2.79 Å and 2 La at 2.64 to 2.79 Å"}, "shortest_distances_of_other_pairs_Å": {"Sr–Mn": 3.23, "La–Mn": 3.37, "Sr–Sr": 3.67, "Sr–La": 3.8, "Mn–Mn": 3.81, "La–La": 3.83}, "lowest_mixture_of_other_formulas": [{"formula": "Sr2Mn2O5", "space_group": "Pbam", "share_of_atoms": 0.783, "formation_energy_eV_per_atom": -2.611, "structure_is_from": "the Materials Project"}, {"formula": "LaMnO3", "space_group": "Pnma", "share_of_atoms": 0.217, "formation_energy_eV_per_atom": -3.01, "structure_is_from": "the Materials Project"}], "energy_above_that_mixture_meV_per_atom": 41}, "structure": {"cell": {"a": 8.702, "b": 3.826, "c": 8.67, "beta": 90.83}, "sites": [["Sr", "2m", 0.2066, 0, 0.3888], ["Sr", "2m", 0.3982, 0, 0.8132], ["La", "1a", 0, 0, 0], ["Mn", "1h", 0.5, 0.5, 0.5], ["Mn", "2n", 0.1066, 0.5, 0.6964], ["Mn", "2n", 0.3025, 0.5, 0.1054], ["O", "1e", 0.5, 0.5, 0], ["O", "2m", 0.0899, 0, 0.6695], ["O", "2m", 0.2921, 0, 0.1018], ["O", "2n", 0.093, 0.5, 0.2153], ["O", "2n", 0.1899, 0.5, 0.915], ["O", "2n", 0.3013, 0.5, 0.587], ["O", "2n", 0.4108, 0.5, 0.3034]], "relaxed_in": "r²SCAN+U (U = 1.7 eV on Mn)", "before_relaxation": {"source": "a calculated one from the Materials Project", "space_group": "P2/m", "cell": {"a": 8.843, "b": 3.873, "c": 8.901, "beta": 90.6}, "sites": [["Sr", "2m", 0.2016, 0, 0.385], ["Sr", "2m", 0.3993, 0, 0.8213], ["La", "1a", 0, 0, 0], ["Mn", "1h", 0.5, 0.5, 0.5], ["Mn", "2n", 0.1063, 0.5, 0.6969], ["Mn", "2n", 0.3004, 0.5, 0.1051], ["O", "1e", 0.5, 0.5, 0], ["O", "2m", 0.087, 0, 0.6647], ["O", "2m", 0.2912, 0, 0.0999], ["O", "2n", 0.0959, 0.5, 0.2139], ["O", "2n", 0.1853, 0.5, 0.9134], ["O", "2n", 0.2964, 0.5, 0.5788], ["O", "2n", 0.4166, 0.5, 0.3013]]}}, "notes_on_the_results": {"notes": ["Through its 9 O, Sr1 shares faces with 4 Sr, 1 La and 2 Mn, edges with 1 Sr and 6 Mn, and corners with 6 Sr and 3 La. Through its 11 O, Sr2 shares faces with 5 Sr, 1 La and 6 Mn, edges with 2 Mn, and corners with 8 Sr and 3 La. Through its 12 O, La shares faces with 4 Sr, 2 La and 8 Mn, and corners with 12 Sr. Through its 4 O, Mn1 shares edges with 8 Sr, and corners with 4 Mn (Mn–O–Mn 174 to 176°). Through its 5 O, Mn2 shares faces with 2 Sr and 2 La, edges with 4 Sr, and corners with 5 Mn (Mn–O–Mn 164 to 176°). Through its 6 O, Mn3 shares faces with 6 Sr and 2 La, and corners with 6 Mn (Mn–O–Mn 170 to 180°).", "No other structure of this formula was found to lie lower.", "The magnetic order is undecided, since the lowest states are too close to rank with confidence.", "Occupations of the d shells' natural orbitals, out of 1 for each spin, with U = 1.7 eV on Mn: Mn1, majority 1.00, 0.99 × 2, 0.93, 0.39 and minority 0.35, 0.28, 0.13, 0.11, 0.10; Mn2, majority 1.00, 0.99 × 2, 0.94, 0.57 and minority 0.22, 0.13, 0.10, 0.09 × 2; Mn3, majority 1.00 × 2, 0.99, 0.76, 0.56 and minority 0.24, 0.20, 0.11, 0.10 × 2.", "The electrons with a U may settle in several states, and this is the lowest that a search found in this cell.", "The crystal comes out as a metal with its U, which suits insulators: a U favours moments, and an order of charges or orbitals that would open a gap can be missed."]}, "run_times": {"relaxation_and_ground_state": ["The learned potential PET-OMat, first guess at the structure, which DFT may not use (23 atoms): 14 s on 4 vCPUs (AMD EPYC).", "r²SCAN+U single point, 4 runs (23 atoms, spin-polarised): from 20 s (24 k-points, light settings) to 32 s (36 k-points) on 4 vCPUs (Intel Xeon), summing to 1.7 min.", "r²SCAN+U single point, 45 runs (spin-polarised): from 11 s (23 atoms, 108 k-points, light settings) to 3.0 min (46 atoms, 144 k-points) on 16 vCPUs, summing to 24 min.", "r²SCAN+U search for the lowest filling of the orbitals, 2 runs (23 atoms, 8 k-points, spin-polarised, light settings): 21 s to 3.9 min each on 4 vCPUs (Intel Xeon).", "r²SCAN+U relaxation, 9 runs (spin-polarised): from 33 s (23 atoms, 126 k-points, 7 steps) to 3.0 min (23 atoms, 126 k-points, 8 steps) on 16 vCPUs, summing to 15 min.", "r²SCAN+U single point with band energies, 2 runs (23 atoms, 288 k-points, spin-polarised): 44 s (bands at 26 k-points) and 58 s (bands at 228 k-points) on 16 vCPUs (Intel Xeon).", "Together these used 11 vCPU-hours."]}}